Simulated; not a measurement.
{"step": "Ru(PF3)* → Ru* + PF3*", "covered_by": "O*, 10 in the cell, or 9.8 a nm²", "face": "Ru(0001)", "about": "Part of a network of reactions for the thermal atomic layer deposition of Ru on itself. The slab was cut from the crystal at rev-vdW-DF2's lattice (a = 2.711, c = 4.276 Å), and is 6.4 Å thick, with its lowest 50% of atoms held. In rev-vdW-DF2's tests of this slab with Cl, CO and an adatom, a finer k-mesh than the energies' moved an energy of adsorption by up to 0.01 eV (0.5%), a wider cell (where the site was the same) by 0.01 eV (0.6%), and more held layers by 0.07 eV (3.3%), where the percentages are of those energies' mean size.", "method": "Plane-wave PAW DFT in our DFT code. rev-vdW-DF2 made the structures and vibrations, from starts that learned potentials proposed, and r²SCAN+rVV10, optB88-vdW and RPBE are single points on those structures. optB88-vdW is close kin to rev-vdW-DF2, so their agreement shows little. RPBE has no dispersion, so it binds large fragments too weakly, to the slab and to each other. A star marks what is adsorbed. Energies are electronic, with no zero-point energy unless they say so. PET-MAD ran with D3 dispersion. The slab is Ru64, with its lowest 32 atoms held, in a cell of 1.02 nm² by 25 Å, with a dipole correction. Its k-mesh is 2×2 shifted for structures and 3×3 shifted for energies, which are extrapolated from a Gaussian smearing of 0.2 eV. Each energy had a search for lower electronic states. rev-vdW-DF2's also tested for a magnet, and the other methods have spin only where it found one. In a bond or a structure the slab's atoms are marked (s) and the layer's (l), and z is from the slab's highest atom under the layer alone. Atoms count as bonded within 1.22 times the sum of their covalent radii plus 0.1 Å, and hollows of different stacking aren't told apart. Wavenumbers are with the slab held still, so by the reduced mass the stretch of a bond to one of its atoms is too low, by up to about half where that atom is much the lighter. The layer is held still too, so the stretch of a heavy atom's bond to one of its light atoms can be several times too low. The layer's copies are spectators, and whatever the equation names is added to them. Every structure has that same count, which stay whole on the slab but are arranged anew, and its energy is taken against the layer alone, as its own search arranged it, which needn't be the lowest way. What is added can squeeze the spectators into the rest of a small cell, which can cost more than on a wide face at this coverage. Only a metal atom that is added, bare or in a complex, may bond to spectators, and not if one of its ligands is their like. Any other bond to one counts as another species, and so as another step. Whether such a layer would form, or last at a process's temperature, isn't tested here. Each reactant and product is at its lowest found, in a cell of its own with the whole layer.", "the_layer_alone_in_rev-vdW-DF2": {"copies_by_their_bonds": {"O to 3 Ru": 10}}, "search": "The learned potential PET-MAD began 18 scans and 40 guesses with the bonds half made, tried tops in 80 further arrangements of the spectators, and refined the lowest. DFT tried 2 of its lowest paths, and a lower one may exist. Moves between sites, of the spectators too, are taken to be faster than the step.", "known_errors": ["Against 15 barriers of small molecules on Ru, Rh, Ir and NiAl, derived from measurements (three are those of functionals that match molecular beams, one of them RPBE), the mean absolute error was 0.41 eV (46% of the mean size) in rev-vdW-DF2, 0.50 (55%) in r²SCAN+rVV10, 0.35 (39%) in optB88-vdW and 0.16 (18%) in RPBE. On average rev-vdW-DF2 put the 7 from the gas 0.56 eV (77%) too low, the 5 splittings on the surface 0.29 eV (31%) too low and the 3 recombinations 0.28 eV (22%) too high. In rev-vdW-DF2, 29 differences between them of over 0.2 eV (0.87 on average) were 58% off, and 86% had the right sign. So rev-vdW-DF2 missed our pass mark (0.2 eV and 25%, with differences under 50% off and 85% right in sign). RPBE met it. Trends between faces are barely tested. No measured case had a halogen, a precursor or a large ligand, or was on Mo or a silicide.", "In all 26 whole reactions that were checked against tabulated enthalpies (of metal halides, carbonyls and RuO₄), all four methods put the way from the gaseous precursor to the film too far uphill, by a mean 1.6 to 1.9 eV a molecule (47% to 57% of the mean size). Their spread doesn't show this error, and how it's shared among the steps is unknown.", "That check is of clean faces. Among spectators only two values were checked, water's binding among O on Ru and CO's barrier to burning among O on Rh (with 0.44 of a layer, against the measured 0.5), and the mean absolute error was 0.18 eV (20% of the mean size) in rev-vdW-DF2, 0.33 (37%) in r²SCAN+rVV10, 0.18 (21%) in optB88-vdW and 0.27 (30%) in RPBE. These are too few for a pass.", "A lower arrangement may exist. A fragment that is no step's reactant has seldom had such a start.", "Of 161 random states and tops on covered faces, a search twice as long from another seed found one lower by over 0.1 eV for 29 (18%), by 1.12 eV at most, and only a higher one for 25. It found one for 1 of the 2 that had none.", "In 14 random cases with no spin in the narrower cells, VASP's r²SCAN+rVV10 gave the saddles' heights over their two ends within 0.008 eV of this program's on average (1.0% of their mean size), and 0.04 eV at worst."], "outcome": "The top is a saddle that was converged on DFT's forces, with a negative curvature along its mode. DFT relaxations from its two sides gave the structures before and after it. Those could stop at 0.05 eV/Å, so either may be a shelf and no true minimum.", "top_above_the_reactants_eV": {"covered": {"rev-vdW-DF2": 1.21, "r²SCAN+rVV10": 0.95, "optB88-vdW": 1.24, "RPBE": 1.49, "range": "0.54 eV, 44% of their mean size (0.29 eV without RPBE)"}, "clean": {"rev-vdW-DF2": 0.44, "r²SCAN+rVV10": 0.52, "optB88-vdW": 0.46, "RPBE": 0.47}}, "top_above_the_products_eV": {"covered": {"rev-vdW-DF2": 1.13, "r²SCAN+rVV10": 0.93, "optB88-vdW": 1.12, "RPBE": 1.07, "range": "0.20 eV, 19% of their mean size (0.20 eV without RPBE)"}, "clean": {"rev-vdW-DF2": 0.48, "r²SCAN+rVV10": 0.52, "optB88-vdW": 0.5, "RPBE": 0.6}}, "reaction_energy_eV": {"covered": {"rev-vdW-DF2": 0.09, "r²SCAN+rVV10": 0.01, "optB88-vdW": 0.12, "RPBE": 0.43, "range": "0.42 eV, 258% of their mean size (0.11 eV without RPBE)", "signs": "too near zero to tell"}, "clean": {"rev-vdW-DF2": -0.04, "r²SCAN+rVV10": 0.0, "optB88-vdW": -0.04, "RPBE": -0.13}}, "rise_of_the_top_from_the_clean_face_eV": {"rev-vdW-DF2": 1.73, "r²SCAN+rVV10": 1.48, "optB88-vdW": 1.67, "RPBE": 1.91, "range": "0.43 eV, 25% of their mean size (0.25 eV without RPBE)", "signs": "agree"}, "rates": {"about": "By transition-state theory, at kT/h over the highest in free energy of the top and the two sides, with no tunnelling, diffusion or count of equivalent paths. Where two fragments meet, a constant is per site, and is to be multiplied by both coverages. The adsorbate's atoms vibrate harmonically on a rigid slab, with imaginary modes and those under 50 cm⁻¹ raised to that, which understates the entropy of what is loosely bound. They leave out the layer's own vibrations and the entropy of its arrangements.", "°C": [200, 300, 400], "forward": {"rev-vdW-DF2_zero_point_change_to_the_top_eV": -0.01, "rev-vdW-DF2_prefactor_over_the_top_at_300_°C_per_s": "1.1e+12", "log10_rate_constant_per_s": {"rev-vdW-DF2": [-0.7, 1.5, 3.1], "r²SCAN+rVV10": [2.1, 3.8, 5.1], "optB88-vdW": [-1.0, 1.3, 2.9], "RPBE": [-3.7, -0.9, 1.0], "range": [5.8, 4.7, 4.1], "range_without_RPBE": [3.1, 2.5, 2.2]}}, "backward": {"rev-vdW-DF2_zero_point_change_to_the_top_eV": -0.02, "rev-vdW-DF2_prefactor_over_the_top_at_300_°C_per_s": "3.1e+12", "log10_rate_constant_per_s": {"rev-vdW-DF2": [0.7, 2.8, 4.3], "r²SCAN+rVV10": [2.8, 4.5, 5.7], "optB88-vdW": [0.8, 2.9, 4.3], "RPBE": [1.4, 3.3, 4.7], "range": [2.1, 1.7, 1.4], "range_without_RPBE": [2.1, 1.7, 1.4]}}}, "in_rev-vdW-DF2": {"apart": {"Ru(PF3)*": "Ru to 3 Ru; Ru to a spectator's O (×2)", "Ru*": "Ru to 3 Ru; Ru to a spectator's O (×2)", "PF3*": "P to 1 Ru"}, "along_the_path": {"before": {"eV_against_the_top_on_the_structures_mesh": 0.0, "parting_Ru1–F2_Å": 2.4, "bonded": "Ru to 3 Ru; P to 1 Ru; Ru to a spectator's O"}, "top": {"eV_against_the_top_on_the_structures_mesh": 0.0, "parting_Ru1–F2_Å": 2.46, "bonded": "Ru to 4 Ru; P to 1 Ru; Ru to a spectator's O (×2)"}, "after": {"eV_against_the_top_on_the_structures_mesh": -0.23, "parting_Ru1–F2_Å": 3.03, "bonded": "Ru to 3 Ru; P to 1 Ru; Ru to a spectator's O (×2)"}}, "at_the_top": {"bonds_to_the_slab_Å": {"Ru1–Ru(s)": [2.33, 2.62, 2.85, 3.12], "P3–Ru(s)": [2.23]}, "own_bonds_Å": {"F2–P3": 1.63, "P3–F4": 1.57, "P3–F5": 1.57}, "bader_charge_e": 0.64, "bader_charges_e": {"Ru1": 0.67, "F2": -0.79, "P3": 2.32, "F4": -0.79, "F5": -0.79}, "work_function_eV": {"the_layer_alone": 6.38, "with_it": 5.66}, "moment_of_the_cell_μB": 0.95, "wavenumbers_cm-1": "34 54 62 83 188 189 194 203 224 342 354 485 655 833 846", "to_the_nearest_spectators_Å": ["Ru1–O(l) 1.92", "Ru1–O(l) 2.33", "F4–O(l) 3.15"], "structure_Å": "Ru1 0.00 0.00 1.86; F2 1.49 -1.51 3.12; P3 2.56 -2.30 2.18; F4 2.46 -3.66 2.96; F5 3.84 -1.73 2.90; Ru(s) -0.45 -2.13 0.03; Ru(s) -1.84 0.12 0.01; Ru(s) -0.47 2.47 0.02; Ru(s) 0.95 0.12 -0.26; Ru(s) 2.31 -2.23 -0.04; O(l) -1.49 -1.16 1.52; O(l) 2.08 0.84 1.25; O(l) 3.62 -6.00 1.20"}}, "notes": ["On the clean face, the Ru–F distance is already 2.56 Å in the minimum before the saddle, which is past what counts as a bond. "], "doubts": ["Some of these results are doubtful; see the notes after them."], "notes_on_the_results": {"doubts": ["In rev-vdW-DF2 1 of 4 starts of Ru(PF3)* didn't stay as they were. The lowest of those became Ru* + PF3*, 0.11 eV above the given state, which may be short-lived.", "Ru(PF3)* on the clean face has a ligand that touches its Ru only by another atom than the usual P, which is 3.43 Å away.", "Ru(PF3)* on the clean face is 0.45 eV higher in rev-vdW-DF2 in the lowest pose found with no bond past the usual limit.", "On a rigid slab the saddle has no imaginary mode, so its lowest one is left out of the rates."]}, "run_times": ["a search for a fragment's layers with the learned potential PET-MAD (82 atoms): 707 s on 16 vCPUs (AMD EPYC).", "anneals by molecular dynamics, and relaxations with a learned potential, and not DFT (74 atoms): 107 s on one shared H100.", "relaxations with a learned potential, and not DFT (74 atoms): 1 s on one shared H100.", "rev-vdW-DF2 relaxation of a slab in our DFT code, 4 runs (74 atoms): 36 to 42 s each on 16 vCPUs (AMD EPYC).", "rev-vdW-DF2 single point on a slab in our DFT code, with a search for lower electronic states, 4 runs (74 to 79 atoms): 19 to 605 s each on 16 vCPUs (AMD EPYC).", "a search for a fragment's poses with the learned potential PET-MAD (69 atoms): 763 s on 16 vCPUs (AMD EPYC).", "a search for a step's saddles with the learned potential PET-MAD, 2 runs (69 to 79 atoms): 1,815 to 2,393 s each on 16 vCPUs (AMD EPYC).", "a search for a fragment's poses among spectators with the learned potential PET-MAD (79 atoms): 392 s on 16 vCPUs (AMD EPYC).", "rev-vdW-DF2 search for a saddle and its ends in our DFT code, with the learned potential PET-MAD choosing the steps (79 atoms): 3,110 s on 16 vCPUs (Intel Xeon).", "r²SCAN+rVV10 single point on a slab in our DFT code, with a search for lower electronic states, 2 runs (74 to 79 atoms): 116 to 489 s each on 16 vCPUs (AMD EPYC).", "optB88-vdW single point on a slab in our DFT code, with a search for lower electronic states, 2 runs (74 to 79 atoms): 38 to 348 s each on 16 vCPUs (AMD EPYC).", "RPBE single point on a slab in our DFT code, with a search for lower electronic states, 2 runs (74 to 79 atoms): 33 to 274 s each on 16 vCPUs (AMD EPYC, Intel Xeon).", "rev-vdW-DF2 force constants of an adsorbate by finite differences in our DFT code (79 atoms): 736 s on 16 vCPUs (Intel Xeon)."]}